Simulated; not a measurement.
{"formula": "Ca2Ir4InSn3", "space_group": "P-4m2", "property": "relaxed structure and formation energy", "method": {"name": "r²SCAN", "program": "our DFT code", "known_error": "On alloys and other crystals with few anions or none in our tests, it missed measured formation enthalpies by 0.05 eV per atom and volumes by 1.5% on average. Its competing phases and elements may have used any of our builds. Put on one zero, their energies agreed within 0.13 meV per atom in nine of ten, but about one magnetic run in fifty ended in another state."}, "notes": ["A learned potential took the relaxation's first steps, and DFT finished it. No distortion of lower symmetry was looked for, except any that an order of spins or orbitals brings, so the crystal may be unstable against one.", "The values with spin–orbit coupling rest on a further run, with no atom moved. All the others leave it out. In our tests on six compounds, our DFT code and VASP differed by 0.01 eV per atom on average in the coupling's effect on the formation energy.", "The hull is built from a list of measured and predicted phases of these elements, in the same method. Most of those were relaxed by a learned potential and then loosely by DFT, which in a few left the potential's cell as it was.", "In our tests the cohesive energies of 22 transition metals missed by 0.4 eV per atom on average, and a compound carries its elements' errors in proportion.", "The states at the Fermi level are averaged over about 0.1 eV.", "A label such as Ir1 counts that element's sites, in the structure's order.", "The formation energy is relative to fcc Ca, fcc Ir, tetragonal In and grey Sn.", "Our list of phases has no other structure of this formula, so none was compared.", "r²SCAN puts grey tin, the reference for Sn, about 0.1 eV per atom too far below white tin, the metal (against the real difference in Mehl et al., arXiv:2010.07168). So a metal's formation energy can be about 0.1 eV too high for each Sn atom, as our fit to measured intermetallics also finds, with a wide scatter. That changes its energy above the hull only where elemental Sn is a competing phase."], "values": {"formation_energy_eV_per_atom": -0.486, "energy_above_hull_meV_per_atom": 36, "cohesive_energy_eV_per_atom": 4.97, "band_gap_eV": 0.0, "states_at_fermi_level_per_eV_per_atom": 0.42, "unenhanced_sommerfeld_coefficient_mJ_per_K2_per_mol_of_atoms": 0.98, "density_g_per_cm3": 10.25, "volume_Å3_per_atom": 21.38, "magnetic_order": "none", "formation_energy_with_spin_orbit_eV_per_atom": -0.464, "band_gap_with_spin_orbit_eV": 0.0, "states_at_fermi_level_with_spin_orbit_per_eV_per_atom": 0.44, "dimensions_of_bonding": 3, "is_polar": false, "nearest_neighbours_Å": {"Ir–Sn": 2.59, "Ir–In": 2.68, "Ca–Sn": 3.34}, "neighbours": {"Ca": "6 Sn (4 at 3.34 and 2 at 3.62 Å), 8 Ir (4 at 3.38 and 4 at 3.46 Å) and 2 In at 3.62 Å [1 more Sn at 4.12 Å]", "Ir1 and Ir2": "4 Sn at 2.62 Å, 4 Ir at 3.10 Å and 4 Ca at 3.46 Å", "Ir3": "3 Sn (1 at 2.59 and 2 at 2.68 Å), 2 In at 2.68 Å and 4 Ca at 3.38 Å", "In": "4 Ir at 2.68 Å, 4 Sn at 3.10 Å and 4 Ca at 3.62 Å [distorted cuboctahedron]", "Sn1": "4 Ir at 2.68 Å, 4 In at 3.10 Å and 4 Ca at 3.62 Å [distorted cuboctahedron]", "Sn2": "5 Ir (1 at 2.59 and 4 at 2.62 Å) and 4 Ca at 3.34 Å"}, "lowest_mixture_of_other_formulas": [{"formula": "CaIr4Sn6", "space_group": "I-42m", "share_of_atoms": 0.4, "formation_energy_eV_per_atom": -0.454, "structure_is_from": "OQMD"}, {"formula": "CaIrInSn", "space_group": "Cmc2_1", "share_of_atoms": 0.327, "formation_energy_eV_per_atom": -0.609, "structure_is_from": "OQMD"}, {"formula": "CaIr2", "space_group": "P6_3/mmc", "share_of_atoms": 0.245, "formation_energy_eV_per_atom": -0.545, "structure_is_by_analogy": true}, {"formula": "IrIn2", "space_group": "Fm-3m", "share_of_atoms": 0.027, "formation_energy_eV_per_atom": -0.282, "structure_is_from": "Alexandria"}], "energy_above_that_mixture_meV_per_atom": 36}, "structure": {"cell": {"a": 4.385, "c": 11.12}, "sites": [["Ca", "2g", 0, 0.5, 0.2413], ["Ir", "1a", 0, 0, 0], ["Ir", "1b", 0.5, 0.5, 0], ["Ir", "2g", 0, 0.5, 0.6378], ["In", "1c", 0.5, 0.5, 0.5], ["Sn", "1d", 0, 0, 0.5], ["Sn", "2g", 0, 0.5, 0.8708]], "relaxed_in": "r²SCAN", "before_relaxation": {"source": "a calculated one from the Alexandria database", "space_group": "P-4m2", "cell": {"a": 4.445, "c": 11.101}, "sites": [["Ca", "2g", 0, 0.5, 0.2397], ["Ir", "1a", 0, 0, 0], ["Ir", "1b", 0.5, 0.5, 0], ["Ir", "2g", 0, 0.5, 0.6371], ["In", "1c", 0.5, 0.5, 0.5], ["Sn", "1d", 0, 0, 0.5], ["Sn", "2g", 0, 0.5, 0.8707]]}}, "notes_on_the_results": {"notes": ["No lower state came from starting with parallel or opposed spins."]}, "run_times": {"relaxation_and_ground_state": ["The learned potential PET-MAD, first guess at the structure, which DFT may not use (10 atoms): 13 s on 4 vCPUs (AMD EPYC).", "Our DFT code, r²SCAN single point, 9 runs: from 15 s (10 atoms, 144 k-points, light settings) to 64 s (20 atoms, 72 k-points, spin-polarised, light settings) on 4 vCPUs (AMD EPYC), summing to 5.1 min.", "Our DFT code, r²SCAN single point, 2 runs (20 atoms, 72 k-points, spin-polarised, light settings): 28 to 32 s each on 16 vCPUs (AMD EPYC).", "Our DFT code, r²SCAN relaxation (10 atoms, 196 k-points, 5 steps): 9 s on 16 vCPUs (AMD EPYC).", "Our DFT code, r²SCAN single point with band energies (10 atoms, 200 k-points, bands at 121 k-points): 18 s on 16 vCPUs (AMD EPYC).", "Our DFT code, r²SCAN single point with density of states (10 atoms, 147 k-points, 1,176-point k-mesh for the density of states): 21 s on 16 vCPUs (AMD EPYC).", "Our DFT code, r²SCAN+SOC single point with density of states (10 atoms, 147 k-points, 1,176-point k-mesh for the density of states): 62 s on 16 vCPUs (AMD EPYC).", "Together these used 67 vCPU-minutes."]}}